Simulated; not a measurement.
{"formula": "Mn5(SO4)(OH)8", "space_group": "P-1", "property": "magnetic ground state among collinear orders", "method": {"name": "r²SCAN+U (U = 1.7 eV on Mn)", "program": "dft", "known_error": "On oxides and halides with a U in our tests, it told rightly whether a magnet has a net moment or is an antiferromagnet in 158 of 184, missed measured ordered moments by 0.3 μB on average, and gave an order to 10 of 11 that really have none. Its competing phases and elements may have used any of our builds. Put on one zero, their energies agreed within 0.13 meV per atom in nine of ten, but about one magnetic run in fifty ended in another state."}, "notes": ["The moments are spins alone, and a site's is that within a sphere whose radius is about 0.4 of its atom's shortest bond.", "A label such as Mn1 counts that element's sites, in the structure's order.", "In our tests on oxides of divalent Mn or Ni, the gap in r²SCAN with a U was mostly too narrow, by up to 1.8 eV."], "caution": "Some of these results are doubtful; see the notes after them.", "structure": {"cell": {"a": 7.588, "b": 8.543, "c": 8.516, "alpha": 98.41, "beta": 102.28, "gamma": 100.97}, "sites": [["Mn", "2i", 0.0176, 0.1818, 0.064], ["Mn", "2i", 0.0151, 0.5859, 0.19], ["Mn", "2i", 0.0115, 0.3067, 0.4471], ["Mn", "2i", 0.3204, 1.007, 0.3629], ["Mn", "2i", 0.2987, 0.111, 0.7509], ["H", "2i", 0.0448, 0.9399, 0.4513], ["H", "2i", 0.2728, 0.5752, 0.4859], ["H", "2i", 0.2764, 0.4482, 0.0834], ["H", "2i", 0.2763, 0.7808, 0.1227], ["H", "2i", 0.2797, 0.0409, 0.0171], ["H", "2i", 0.2883, 0.2853, 0.3115], ["H", "2i", 0.2849, 0.4015, 0.7133], ["H", "2i", 0.4465, 0.7424, 0.3884], ["S", "2i", 0.3988, 0.7332, 0.8407], ["O", "2i", 0.1447, 0.548, 0.4257], ["O", "2i", 0.1429, 0.4264, 0.057], ["O", "2i", 0.1485, 0.9232, 0.5297], ["O", "2i", 0.1734, 0.8109, 0.1617], ["O", "2i", 0.1711, 0.0432, 0.9342], ["O", "2i", 0.1837, 0.1978, 0.3065], ["O", "2i", 0.1778, 0.3115, 0.6941], ["O", "2i", 0.1898, 0.6929, 0.7969], ["O", "2i", 0.4629, 0.7371, 0.0182], ["O", "2i", 0.4674, 0.8957, 0.8028], ["O", "2i", 0.463, 0.6085, 0.743], ["O", "2i", 0.4859, 0.1475, 0.5997]], "relaxed_in": "r²SCAN+U (U = 1.7 eV on Mn)", "starting_structure": "a calculated one from the Materials Project"}, "values": {"magnetic_order": "antiferromagnetic", "kind_of_order_is_decided_in_this_method": true, "net_moment_μB_per_formula_unit": 0.0, "site_moments_μB": {"Mn1": [4.23, -4.23], "Mn2": [4.23, -4.23], "Mn3": [4.26, -4.26], "Mn4": [4.24, -4.24], "Mn5": [4.2, -4.2]}, "list_of_orders": [{"order": "the ground state's order (spins opposed in none of the Mn1–Mn1 pairs at 3.09 Å, none of the Mn1–Mn2 pairs at 3.15 Å, none of the Mn2–Mn3 pairs at 3.16 Å, all of the Mn4–Mn4 pairs at 3.23 Å and all of the Mn3–Mn4 pairs at 4.08 Å)", "energy_meV_per_magnetic_atom": -22}, {"order": "spins opposed in none of the Mn1–Mn1 pairs at 3.09 Å, all of the Mn1–Mn2 pairs at 3.15 Å, all of the Mn2–Mn3 pairs at 3.16 Å, all of the Mn4–Mn4 pairs at 3.23 Å and all of the Mn3–Mn4 pairs at 4.08 Å", "energy_meV_per_magnetic_atom": -21}, {"order": "spins opposed in all of the Mn1–Mn1 pairs at 3.09 Å, all of the Mn1–Mn2 pairs at 3.15 Å, none of the Mn2–Mn3 pairs at 3.16 Å, all of the Mn4–Mn4 pairs at 3.23 Å and all of the Mn3–Mn4 pairs at 4.08 Å", "energy_meV_per_magnetic_atom": -20}, {"order": "parallel spins", "energy_meV_per_magnetic_atom": 0}]}, "ground_state": {"method": "r²SCAN+U", "program": "dft", "energy_above_hull_meV_per_atom": 3}, "notes_on_the_results": {"notes": ["By their coarse meshes of k-points, the list's energies can be several meV off.", "Spins are parallel out to 3.15 Å, and opposed in all of the Mn4–Mn4 pairs at 3.22 Å and in none of the Mn1–Mn3 pairs at 3.29 Å.", "This is the lowest state found from 47 collinear starts. The list's distances and energies, per Mn, are from rougher runs with fewer k-points, on the structure relaxed from parallel spins. With the two compared states relaxed and with the full k-points, this state lies 22 meV per Mn below parallel spins. The list leaves out further states, from −19.7 up."]}}